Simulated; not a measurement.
{"formula": "Sr3Rh2O6", "space_group": "R-3c", "property": "electric field gradients and quadrupole couplings", "method": {"name": "r²SCAN", "program": "dft", "known_error": "In our tests on 74 crystals, 83 quadrupole couplings of various elements lay typically 10% from the measured ones, and within 25% four times in five, though small ones can be far off."}, "notes": ["The gradients are for atoms at rest. Vzz is the tensor's principal value of largest size. A coupling is the size of eQVzz/h, for the isotope's tabulated quadrupole moment Q (Stone, IAEA, INDC(NDS)-0833, 2021). A site's number counts its element's sites in the structure's order.", "The remaining notes are on the crystal's structure and ground state.", "In our tests on compounds of Rh, Ir, Pd, Pt or Au with oxygen or a halogen, the gap in r²SCAN was typically 30 to 50% narrower than HSE06's, which may itself be too wide."], "caution": "Some of these results are doubtful; see the notes after them.", "structure": {"cell": {"a": 9.473, "c": 11.416}, "sites": [["Sr", "18e", 0.3671, 0, 0.25], ["Rh", "6a", 0, 0, 0.25], ["Rh", "6b", 0, 0, 0], ["O", "36f", 0.0282, 0.1733, 0.3832]], "relaxed_in": "r²SCAN", "starting_structure": "a guess, made by putting other elements into another crystal's structure, and relaxing or resizing it with learned potentials"}, "values": {"sites": {"Sr": {"Vzz_1e21_V_per_m2": 5.86, "asymmetry": 0.97, "isotope": "87Sr", "quadrupole_coupling_size_MHz": 43.2, "highest_NQR_line_MHz": 6.61}, "Rh1": {"Vzz_1e21_V_per_m2": 26.0, "asymmetry": 0.0}, "Rh2": {"Vzz_1e21_V_per_m2": -0.74, "asymmetry": 0.0}, "O": {"Vzz_1e21_V_per_m2": -8.95, "asymmetry": 0.31, "Vzz_axis": "at 89° to its shortest bond (to Rh)", "isotope": "17O", "quadrupole_coupling_size_MHz": 5.54, "highest_NQR_line_MHz": 1.63}}}, "ground_state": {"method": "r²SCAN", "program": "dft", "energy_above_hull_meV_per_atom": 16, "magnetic_order": "none"}, "notes_on_the_results": {"notes": ["By Löwdin's projections, O's p orbital along the axis of Vzz holds 1.78 electrons, and the two across it 1.57 each on average. These counts move charge from anions to cations, so they compare only between sites with like neighbours, and to about 0.03 electron. In our tests such counts followed large changes of a gradient, but not always those of about 10%.", "Where the asymmetry is near 1, Vzz's sign and axis say little."]}, "run_times": {"this_property": ["r²SCAN single point with electric field gradients (22 atoms, 128 k-points): 14 s on 4 vCPUs (AMD EPYC).", "r²SCAN single point (22 atoms, 128 k-points): 26 s on 4 vCPUs (AMD EPYC).", "Together these used 2.7 vCPU-minutes."]}}